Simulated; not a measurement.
{"series": "Ge on the Si site of amorphous SiO₂ in a stack of SiO₂ on strained Si₀.₅Ge₀.₅(001), by its depth at interface 1, strained Si₀.₅Ge₀.₅(001) under SiO₂", "what_changes": "its depth, and with it the local bonds and strain, and the potential of any built-in field, which in a glass is an accident of this small cell", "about": "These values are gathered from the members' own records, and the series may have further members that aren't given here. A pair of members is compared in the methods that have both. The methods disagree on it if two put it in opposite orders, each by more than any stated margin, and it's otherwise too close to tell if one is within that margin. Signs are counted likewise. A percentage is null where the mean size is within the margin. Agreement between methods doesn't show that they're right.", "quantities": [{"quantity": "the formation energy of charge 0, in eV, with atoms exchanged with their elements", "methods_and_checks": ["Plane-wave PAW DFT, with waves that fade out about a cutoff of 510 eV and end at 561, the one k-point (¼, ¼, ¼) and 0.01 eV of Gaussian smearing. The meta-GGA r²SCAN and the screened hybrid HSE06 each relaxed all the atoms, at a fixed lattice. Each cell is a periodic stack of 200 to 350 atoms or so, and a charge's images are corrected for in a model of layered dielectrics. Each charge has the lowest form that a search found near that site with the charge kept at the defect. Where a level lies outside the stack's gap, one of its charges is only metastable, and may lie several eV over a form that gives its carrier to the bands. A layer's band edges are calculated apart, in the same functional on a k-mesh, and lined up by the potential at its inner atoms. They are the bulk material's, and lack a thin layer's confinement, though a monolayer's are those of the lone sheet. A crystal's have r²SCAN's shift from spin–orbit coupling, which nothing else has, and a glass's lie in the tails of its bands. Against 10 measured levels of dangling bonds at Si and SiC under SiO₂, HSE06 was 0.58 eV off on average (28% of the gap). That failed our check, as it did no better between like cases than predicting no change. On Si its +1/0 levels were on average 0.31 eV too low (28%), and its 0/−1 levels 0.13 eV too high (12%). On SiC those of a C adatom over a second-layer C, which may not be the measured centre, were 2.01 eV too high (62%). Against 46 measured levels of main-group defects in bulk crystals, placed in the middle of such stacks' channels, HSE06 gave a value for 43, and was 0.13 eV off on average (7% of the gap). That missed our marks, but beat predicting no change between like cases. Against 24 measured levels of transition metals placed likewise, HSE06 was 0.18 eV off on average (13% of the gap). That passed our check. Against 9 measured levels in insulators, which are less surely assigned, HSE06 gave a value for 7, and was 0.54 eV off on average (8% of the insulator's calculated gap), mostly too low. That missed our marks, but beat predicting no change between like cases. Against 36 measured valence offsets at insulators, HSE06 was 0.73 eV off on average (36% of their size), mostly too low. That missed our marks, but beat predicting no change between like cases. HSE06's isotropic hyperfine couplings were a median of 22% from 9 measured ones. That missed our marks, but beat predicting no change between like cases. On SiO₂ on strained Si₀.₅Ge₀.₅(001): The disorder of so small a cell leaves a built-in field of about 0.5 V/nm in the film, in HSE06, which shifts its levels with depth."], "members": [{"member": "1.2 Å into the amorphous SiO₂ from interface 1, strained Si₀.₅Ge₀.₅(001) under SiO₂ (at Si131, which was bonded to four O)", "HSE06": 3.68, "HISS": 3.89, "r²SCAN": 3.77}, {"member": "2.2 Å into the amorphous SiO₂ from interface 1, strained Si₀.₅Ge₀.₅(001) under SiO₂ (at Si138, which was bonded to four O)", "HSE06": 3.7, "HISS": 3.89, "r²SCAN": 3.76}, {"member": "3.0 Å into the amorphous SiO₂ from interface 1, strained Si₀.₅Ge₀.₅(001) under SiO₂ (at Si135, which was bonded to four O)", "HSE06": 3.75, "HISS": 3.96, "r²SCAN": 3.84}, {"member": "5.8 Å into the amorphous SiO₂ from interface 1, strained Si₀.₅Ge₀.₅(001) under SiO₂ (at Si132, which was bonded to four O)", "HSE06": 3.68, "HISS": 3.9, "r²SCAN": 3.76}], "agreement": {"margin": 0.05, "all methods": {"on_each_member's_sign": {"agree": 4, "disagree": 0}, "on_each_pair's_order": {"agree": 2, "disagree": 0, "too_close_to_tell": 4}}, "HISS against HSE06": {"on_each_member's_sign": {"agree": 4, "disagree": 0}, "on_each_pair's_order": {"agree": 2, "disagree": 0, "too_close_to_tell": 4}, "mean_difference": 0.207, "mean_absolute_difference_as_percent_of_the_mean_size": 5.6, "mean_absolute_difference_in_changes_between_members_as_percent_of_their_mean_size": null}, "r²SCAN against HSE06": {"on_each_member's_sign": {"agree": 4, "disagree": 0}, "on_each_pair's_order": {"agree": 2, "disagree": 0, "too_close_to_tell": 4}, "mean_difference": 0.08, "mean_absolute_difference_as_percent_of_the_mean_size": 2.2, "mean_absolute_difference_in_changes_between_members_as_percent_of_their_mean_size": null}}}]}